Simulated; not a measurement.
{"formula": "Y6BiTe5", "space_group": "C2/m", "property": "relaxed structure and formation energy", "method": {"name": "r²SCAN+rVV10", "program": "our DFT code"}, "notes": ["A learned potential took the relaxation's first steps, and DFT finished it. No distortion of lower symmetry was looked for, except any that an order of spins or orbitals brings, so the crystal may be unstable against one.", "The values with spin–orbit coupling rest on a further run, with no atom moved. All the others leave it out. In our tests on six compounds, our DFT code and VASP differed by 0.01 eV per atom on average in the coupling's effect on the formation energy.", "The hull is built from a list of measured and predicted phases of these elements, in the same method. Most of those were relaxed by a learned potential and then loosely by DFT, which in a few left the potential's cell as it was.", "In our tests the cohesive energies of 22 transition metals missed by 0.4 eV per atom on average, and a compound carries its elements' errors in proportion.", "Without spin–orbit coupling, which lowers free atoms of Tl, Pb, Bi and Po, the cohesive energy is too high.", "The states at the Fermi level are averaged over about 0.1 eV.", "A label such as Y1 counts that element's sites, in the structure's order.", "The formation energy is relative to hcp Y (ferromagnetic in r²SCAN+rVV10, unlike the real metal; the moments lower that metal by about 40 meV per Y atom), rhombohedral Bi and trigonal Te.", "Our list of phases has no other structure of this formula, so none was compared."], "values": {"formation_energy_eV_per_atom": -1.485, "energy_above_hull_meV_per_atom": 25, "cohesive_energy_eV_per_atom": 4.91, "band_gap_eV": 0.0, "states_at_fermi_level_per_eV_per_atom": 0.51, "unenhanced_sommerfeld_coefficient_mJ_per_K2_per_mol_of_atoms": 1.21, "density_g_per_cm3": 6.52, "volume_Å3_per_atom": 29.28, "magnetic_order": "none", "formation_energy_with_spin_orbit_eV_per_atom": -1.473, "band_gap_with_spin_orbit_eV": 0.0, "states_at_fermi_level_with_spin_orbit_per_eV_per_atom": 0.51, "dimensions_of_bonding": 3, "is_polar": false, "nearest_neighbours_Å": {"Y–Te": 3.07, "Y–Bi": 3.08}, "neighbours": {"Y1": "5 Te (1 at 3.07, 2 at 3.08 and 2 at 3.09 Å) and 1 Bi at 3.10 Å", "Y2": "5 Te (2 at 3.07, 1 at 3.08 and 2 at 3.09 Å) and 1 Bi at 3.08 Å", "Bi": "6 Y (4 at 3.08 and 2 at 3.10 Å) [octahedron]", "Te1": "6 Y at 3.07 Å", "Te2": "6 Y at 3.09 Å", "Te3": "6 Y (2 at 3.07 and 4 at 3.08 Å)"}, "lowest_mixture_of_other_formulas": [{"formula": "YTe", "space_group": "P6_3/mmc", "share_of_atoms": 0.778, "formation_energy_eV_per_atom": -1.578, "structure_is_by_analogy": true}, {"formula": "Y4Bi3Te", "space_group": "I4/mmm", "share_of_atoms": 0.222, "formation_energy_eV_per_atom": -1.272, "structure_is_from": "Alexandria"}], "energy_above_that_mixture_meV_per_atom": 25}, "structure": {"cell": {"a": 7.567, "b": 13.097, "c": 7.525, "beta": 109.57}, "sites": [["Y", "4i", 0.2501, 0, 0.7477], ["Y", "8j", 0.2498, 0.3336, 0.7485], ["Bi", "2a", 0, 0, 0], ["Te", "2d", 0, 0.5, 0.5], ["Te", "4g", 0, 0.3332, 0], ["Te", "4h", 0, 0.1667, 0.5]], "relaxed_in": "r²SCAN+rVV10", "before_relaxation": {"source": "a calculated one from the Alexandria database", "space_group": "C2/m", "cell": {"a": 7.581, "b": 13.122, "c": 7.621, "beta": 109.34}, "sites": [["Y", "4i", 0.2515, 0, 0.7484], ["Y", "8j", 0.2484, 0.3332, 0.7481], ["Bi", "2a", 0, 0, 0], ["Te", "2d", 0, 0.5, 0.5], ["Te", "4g", 0, 0.3329, 0], ["Te", "4h", 0, 0.1659, 0.5]]}}, "notes_on_the_results": {"notes": ["Through its 5 Te, each Y shares edges with 8 Y, and corners with 9 Y (Y–Te–Y 90 to 180°). That count leaves out Bi.", "The YTe in the mixture lies 35 meV per atom below a measured form, which is in space group Fm-3m (COD 9008769).", "The relaxed crystal is itself among the listed phases, one from Alexandria.", "No lower state came from starting with parallel or opposed spins."], "on_the_method": {"known_error": "On compounds with a large volume per atom in our tests, it missed measured formation enthalpies by 0.06 eV per atom and volumes by 1.7% on average. Its competing phases and elements may have used any of our builds. Put on one zero, their energies agreed within 0.13 meV per atom in nine of ten, but about one magnetic run in fifty ended in another state."}}, "run_times": {"relaxation_and_ground_state": ["The learned potential PET-MAD, first guess at the structure, which DFT may not use (12 atoms): 10 s on 4 vCPUs (AMD EPYC).", "Our DFT code, r²SCAN+rVV10 single point (12 atoms, 3×3×3 k-mesh, spin-polarised): 13 s on 4 vCPUs (AMD EPYC).", "Our DFT code, r²SCAN+rVV10 single point, 10 runs: from 5 s (12 atoms, 96 k-points, light settings) to 21 s (24 atoms, 48 k-points, spin-polarised, light settings) on 16 vCPUs (AMD EPYC), summing to 2.1 min.", "Our DFT code, r²SCAN+rVV10 relaxation (12 atoms, 5×5×5 k-mesh, 6 steps): 17 s on 16 vCPUs (AMD EPYC).", "Our DFT code, r²SCAN+rVV10 single point with band energies (12 atoms, 135 k-points, bands at 211 k-points): 20 s on 16 vCPUs (AMD EPYC).", "Our DFT code, r²SCAN+rVV10 single point with density of states (12 atoms, 4×4×4 k-mesh, 8×8×8 k-mesh for the density of states): 10 s on 16 vCPUs (AMD EPYC).", "Our DFT code, r²SCAN+rVV10+SOC single point with density of states (12 atoms, 4×4×4 k-mesh, 8×8×8 k-mesh for the density of states): 64 s on 16 vCPUs (AMD EPYC).", "Together these used 64 vCPU-minutes."]}}